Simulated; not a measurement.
{"material": "amorphous SiO₂/largely crystalline HfO₂ with an oxide layer of 75% Sr and 25% Ti", "family": "dipole layers between amorphous silica and largely crystalline hafnia", "design": {"dopant": "Ti", "codopant": "Sr", "share": 75}, "added_cations_1e14_per_cm2": {"Sr": 5.44, "Ti": 1.81}, "method": "Learned potentials made this structure. NEP89 quenched the two films, and PET-MAD relaxed them, and then, with every mass set to 25 u, melted the middle of the stack at 5000 K, held it at 3200 K for 4.5 ps, cooled it to 1400 K in 9 ps and then to 100 K, and relaxed it. r²SCAN at 500 eV (PAW, Γ point, dipole correction) then relaxed it for up to 12 steps, towards 0.12 eV/Å. Atoms tagged 0 stayed where the potentials put them, and those tagged 2 moved as one body. The undoped stacks' and crystalline oxides' values were calculated beforehand in the DFT code, with the same PAW files. A threshold shift is the vacuum step of a blank, which is the same stack with a layer of HfO₂, less this stack's.", "check_against_measurements": "This method missed its check: for six elements, differences between mean shifts were 0.32 V off, where 0.25 was allowed and predicting no change gives 0.44. That supports a large change's direction, and not its size. The other quantities are unchecked. Measured with Sr alone, in other stacks: the most negative of five caps of unknown dose (Kirsch et al., Applied Physics Letters, 2008), whose shifts were 0.25 to 0.6 V in size (Sivasubramani et al., VLSI Symposium 2007). Measured with Ti alone, in other stacks: about +0.25 V for 1 nm of its oxide (Maeng et al., Applied Physics Letters 96, 082905, 2010).", "limits": "There is no silicon channel, gate metal or fixed charge, and the layer was put at the interface by hand. The potentials have no explicit long-range electrostatics. PET-MAD's energies favour large dipoles more than r²SCAN's do, so it probably exaggerates differences between layers. The slab's free faces can set its gap. The melt's height is fixed by an assumed volume for each oxide, which the added thickness mostly repeats.", "note": "This is one small glass. Its step scatters from glass to glass by 0.6 to 1.2 V, depending on the layer, so only the mean of many is a prediction. A state's shares are as the DFT code divides it among the atoms, and another division would give other shares.", "zero_of_the_shifts": "The blank only adds HfO₂ to HfO₂, which should shift nothing, yet its vacuum step lies 0.26 ± 0.05 V from that of the stack with no layer, for an unknown cause. So the zero of these shifts is unsure by about that much, and those from the blank were mostly more negative than the measured ones.", "threshold_shift_of_all_cells_V": {"mean": -0.927, "standard_error": 0.08, "cells": 128, "mean_from_the_stack_with_no_layer": -0.662}, "r2SCAN": {"vacuum_step_hafnia_less_silica_eV": -1.515, "slab_gap_eV": 3.087, "highest_filled_state_shares": {"Si": 0.04, "O": 0.93, "Hf": 0.0, "Sr": 0.02, "Ti": 0.0}, "lowest_empty_state_shares": {"Si": 0.01, "O": 0.22, "Hf": 0.06, "Sr": 0.0, "Ti": 0.7}, "threshold_shift_V": -0.011, "largest_force_left_eV_per_angstrom": 0.596, "dopants": {"Sr": {"effective_coordination_number": 5.38, "oxygen_bond_angstrom": 2.519, "share_of_its_oxygens_on_Si": 0.3, "share_of_its_oxygens_on_Hf": 0.67}, "Ti": {"effective_coordination_number": 4.52, "oxygen_bond_angstrom": 1.878, "share_of_its_oxygens_on_Si": 0.2, "share_of_its_oxygens_on_Hf": 0.6}}, "Si_O_Si_bridges": 44, "oxygens_on_one_Si": 8, "O_O_bonds": 0}, "structure_from_the_learned_potentials": {"cell_angstrom": [10.5, 10.5, 29.0], "elements": "Si Si O O Si O Si O Si Si O O O O O O Si O O Si O O Si O O O O O Si O O O O Si O O Si Si O O Si O Si Si O O Si Si O O O O O O Si O O O O O O O Si O O Si O Si Si O O Si O O O Hf Hf O Hf Hf O Hf Hf O O O O O O Hf O O O O O O O O O Hf Hf O O O Hf Hf O O O Hf O O O O Hf O Hf O O Hf Hf O Hf Hf Hf Hf O O O O O Hf O Hf O O O O O Hf O O O Hf Sr O O O O O Sr Sr Sr Sr O O O Ti O Sr O Ti", "tags": "101011110001111000100001101100000001100111100011101010011100011000010001112212221112122122111221222121121112122221211122121121211122221121211122111111111111111111", "positions_angstrom": [[8.91, 5.783, 13.46], [3.743, 7.962, 6.162], [7.083, 8.984, 12.283], [6.683, 7.696, 8.057], [7.687, 7.767, 11.359], [1.155, 7.796, 9.48], [3.312, 8.246, 12.172], [2.667, 5.596, 9.167], [7.82, 4.75, 7.215], [2.595, 2.684, 7.491], [5.491, 1.182, 6.328], [2.67, 9.37, 11.168], [10.416, 4.36, 15.828], [2.436, 1.133, 12.571], [3.912, 6.885, 11.7], [7.615, 5.301, 8.733], [2.109, 6.927, 8.471], [10.08, 1.79, 8.327], [1.242, 5.445, 11.982], [6.416, 6.373, 8.941], [4.412, 10.348, 8.29], [3.906, 3.559, 7.81], [4.159, 0.345, 6.754], [5.809, 10.078, 10.485], [2.063, 0.215, 14.993], [9.396, 4.462, 7.051], [0.969, 0.799, 10.523], [3.827, 1.14, 10.435], [6.806, 7.455, 6.445], [1.114, 6.364, 7.339], [6.284, 1.548, 8.824], [2.072, 2.208, 8.927], [2.573, 7.153, 5.309], [4.028, 4.717, 8.931], [5.128, 5.672, 8.278], [7.537, 0.343, 15.038], [10.04, 7.546, 9.48], [6.64, 1.864, 7.259], [7.368, 5.939, 6.189], [9.981, 5.954, 10.015], [2.434, 1.546, 14.116], [2.172, 5.398, 17.062], [5.787, 9.967, 12.085], [9.496, 8.738, 6.517], [3.752, 9.564, 5.862], [1.523, 3.654, 6.818], [2.481, 0.475, 11.112], [0.611, 2.065, 9.558], [4.51, 4.14, 10.32], [0.493, 5.216, 5.122], [8.003, 6.819, 12.633], [6.892, 3.44, 6.982], [1.262, 2.663, 14.345], [9.544, 8.254, 8.078], [1.056, 6.641, 5.747], [6.611, 6.957, 10.462], [2.039, 7.844, 13.2], [9.352, 4.617, 12.374], [3.296, 7.754, 7.726], [2.926, 1.389, 6.6], [8.011, 1.134, 6.862], [10.307, 6.556, 13.909], [10.448, 4.846, 11.119], [10.473, 7.84, 5.564], [5.292, 7.533, 5.829], [9.605, 1.288, 6.833], [10.063, 10.273, 6.452], [5.084, 0.64, 9.511], [0.107, 3.94, 6.114], [7.954, 8.522, 5.975], [10.096, 2.412, 5.725], [1.341, 6.387, 13.342], [6.928, 9.32, 20.231], [2.235, 8.05, 17.577], [2.014, 3.989, 22.061], [8.734, 0.488, 23.443], [3.977, 1.962, 17.586], [4.732, 7.494, 21.868], [3.487, 0.49, 23.453], [6.148, 2.24, 22.343], [8.545, 2.073, 19.58], [2.045, 7.571, 19.538], [6.965, 0.787, 19.47], [9.984, 3.992, 21.857], [2.449, 0.416, 18.049], [9.983, 0.491, 21.861], [4.783, 2.243, 23.819], [8.178, 8.55, 16.345], [4.733, 0.494, 21.865], [0.9, 5.74, 22.343], [5.231, 3.558, 17.667], [0.643, 8.912, 20.162], [1.171, 1.58, 20.132], [9.982, 7.491, 21.858], [2.013, 7.492, 22.063], [8.997, 10.146, 18.8], [10.031, 2.243, 23.817], [7.591, 9.241, 23.867], [7.59, 5.736, 23.872], [5.766, 1.312, 14.779], [6.148, 9.24, 22.345], [3.289, 2.928, 19.425], [8.841, 7.094, 19.038], [2.34, 2.24, 23.878], [2.891, 9.714, 16.448], [3.018, 0.465, 20.032], [9.744, 1.048, 16.75], [2.341, 9.241, 23.878], [3.346, 9.005, 20.052], [3.485, 7.49, 23.455], [7.262, 0.49, 22.051], [4.733, 3.998, 21.867], [2.013, 0.49, 22.065], [0.997, 5.825, 20.038], [0.9, 2.24, 22.346], [4.092, 8.33, 15.611], [3.705, 6.46, 16.084], [6.098, 2.511, 20.269], [10.032, 9.236, 23.817], [8.736, 7.486, 23.444], [4.964, 4.184, 19.719], [7.589, 2.238, 23.866], [10.208, 1.548, 18.73], [9.018, 8.601, 20.082], [0.899, 9.239, 22.346], [6.374, 4.695, 16.27], [7.263, 3.99, 22.053], [5.013, 5.618, 14.82], [2.314, 2.925, 16.978], [2.238, 5.544, 14.444], [7.259, 7.488, 22.059], [3.485, 3.99, 23.454], [10.032, 5.737, 23.814], [8.736, 3.987, 23.442], [6.268, 5.578, 20.245], [4.768, 0.748, 19.079], [4.782, 5.741, 23.829], [3.869, 2.27, 14.42], [2.34, 5.741, 23.874], [1.894, 4.341, 18.798], [4.567, 9.16, 12.85], [5.287, 6.278, 17.236], [4.784, 9.243, 23.823], [6.146, 5.738, 22.35], [8.632, 4.578, 19.733], [7.864, 4.846, 17.42], [8.022, 5.467, 14.756], [0.185, 3.398, 10.426], [5.929, 0.862, 12.849], [4.511, 0.495, 16.245], [4.111, 4.67, 12.485], [9.474, 6.486, 16.743], [9.149, 2.523, 14.914], [6.482, 7.918, 14.623], [6.874, 0.64, 17.536], [6.626, 3.002, 15.142], [0.097, 3.542, 18.571], [8.288, 10.313, 16.697], [3.517, 5.718, 19.463], [5.476, 7.599, 19.26], [9.037, 8.232, 10.585], [1.561, 4.047, 15.638]]}, "structure_after_r2SCAN": {"cell_angstrom": [10.5, 10.5, 29.0], "elements": "Si Si O O Si O Si O Si Si O O O O O O Si O O Si O O Si O O O O O Si O O O O Si O O Si Si O O Si O Si Si O O Si Si O O O O O O Si O O O O O O O Si O O Si O Si Si O O Si O O O Hf Hf O Hf Hf O Hf Hf O O O O O O Hf O O O O O O O O O Hf Hf O O O Hf Hf O O O Hf O O O O Hf O Hf O O Hf Hf O Hf Hf Hf Hf O O O O O Hf O Hf O O O O O Hf O O O Hf Sr O O O O O Sr Sr Sr Sr O O O Ti O Sr O Ti", "tags": "101011110001111000100001101100000001100111100011101010011100011000010001112212221112122122111221222121121112122221211122121121211122221121211122111111111111111111", "positions_angstrom": [[8.977, 5.728, 13.381], [3.743, 7.962, 6.162], [7.076, 8.9, 12.285], [6.683, 7.696, 8.057], [7.701, 7.739, 11.335], [1.158, 7.796, 9.481], [3.278, 8.268, 12.067], [2.656, 5.579, 9.142], [7.82, 4.75, 7.215], [2.595, 2.684, 7.491], [5.491, 1.182, 6.328], [2.672, 9.446, 11.087], [10.513, 4.11, 15.428], [2.929, 1.124, 12.605], [3.832, 6.905, 11.535], [7.615, 5.301, 8.733], [2.109, 6.927, 8.471], [10.08, 1.79, 8.327], [1.244, 5.452, 11.877], [6.416, 6.373, 8.941], [4.412, 10.348, 8.29], [3.906, 3.559, 7.81], [4.159, 0.345, 6.754], [5.834, 10.132, 10.526], [2.362, -0.001, 14.911], [9.396, 4.462, 7.051], [1.053, 0.967, 10.702], [3.866, 1.229, 10.351], [6.806, 7.455, 6.445], [1.114, 6.364, 7.339], [6.284, 1.548, 8.824], [2.072, 2.208, 8.927], [2.573, 7.153, 5.309], [4.028, 4.717, 8.931], [5.128, 5.672, 8.278], [8.152, 0.042, 14.708], [10.04, 7.557, 9.473], [6.64, 1.864, 7.259], [7.368, 5.939, 6.189], [9.947, 5.969, 9.978], [2.87, 1.369, 14.2], [2.155, 5.273, 16.909], [5.801, 9.906, 12.118], [9.496, 8.738, 6.517], [3.752, 9.564, 5.862], [1.523, 3.654, 6.818], [2.608, 0.555, 11.136], [0.624, 2.078, 9.567], [4.516, 4.128, 10.305], [0.493, 5.216, 5.122], [8.069, 6.75, 12.554], [6.892, 3.44, 6.982], [1.753, 2.552, 14.262], [9.544, 8.254, 8.078], [1.056, 6.641, 5.747], [6.601, 6.946, 10.46], [1.972, 7.873, 13.047], [9.392, 4.551, 12.316], [3.296, 7.754, 7.726], [2.926, 1.389, 6.6], [8.011, 1.134, 6.862], [10.348, 6.508, 13.845], [10.45, 4.858, 11.05], [10.473, 7.84, 5.564], [5.292, 7.533, 5.829], [9.605, 1.288, 6.833], [10.063, 10.273, 6.452], [5.108, 0.642, 9.502], [0.107, 3.94, 6.114], [7.954, 8.522, 5.975], [10.096, 2.412, 5.725], [1.375, 6.384, 13.237], [7.372, 9.196, 19.872], [2.877, 7.773, 17.424], [2.436, 3.81, 21.744], [9.155, 0.308, 23.126], [4.183, 1.773, 17.11], [5.154, 7.314, 21.551], [3.909, 0.311, 23.136], [6.57, 2.06, 22.025], [8.928, 1.805, 19.228], [2.579, 7.365, 19.375], [7.282, 0.625, 19.052], [10.406, 3.813, 21.54], [2.824, 0.23, 17.76], [10.405, 0.311, 21.544], [5.205, 2.064, 23.502], [8.671, 8.336, 16.178], [5.154, 0.314, 21.548], [1.322, 5.561, 22.026], [5.527, 3.303, 17.349], [1.086, 8.695, 19.841], [1.575, 1.528, 19.834], [10.404, 7.312, 21.541], [2.435, 7.312, 21.746], [9.498, 9.924, 18.396], [10.453, 2.063, 23.5], [8.013, 9.062, 23.55], [8.012, 5.556, 23.555], [6.425, 0.99, 14.961], [6.57, 9.061, 22.028], [3.698, 2.691, 19.125], [9.152, 6.904, 18.842], [2.762, 2.061, 23.561], [3.332, 9.369, 16.182], [3.478, 0.348, 19.696], [10.264, 0.895, 16.42], [2.763, 9.061, 23.56], [3.804, 8.885, 19.809], [3.907, 7.311, 23.137], [7.684, 0.31, 21.734], [5.155, 3.818, 21.55], [2.434, 0.311, 21.747], [1.46, 5.647, 19.839], [1.322, 2.06, 22.029], [4.171, 7.863, 15.134], [3.952, 6.171, 16.097], [6.539, 2.339, 19.945], [10.454, 9.057, 23.5], [9.158, 7.307, 23.127], [5.357, 3.931, 19.367], [8.011, 2.058, 23.549], [10.63, 1.398, 18.399], [9.46, 8.449, 19.776], [1.321, 9.06, 22.029], [6.704, 4.448, 16.008], [7.685, 3.811, 21.735], [4.863, 4.905, 14.916], [2.503, 2.834, 16.836], [2.288, 5.537, 14.295], [7.681, 7.308, 21.742], [3.907, 3.81, 23.136], [10.453, 5.558, 23.497], [9.158, 3.808, 23.125], [6.619, 5.364, 19.95], [5.198, 0.612, 18.687], [5.204, 5.561, 23.512], [4.256, 1.908, 14.94], [2.761, 5.561, 23.556], [2.19, 4.079, 18.614], [4.53, 9.126, 12.76], [5.837, 6.342, 16.756], [5.206, 9.063, 23.506], [6.567, 5.558, 22.033], [8.916, 4.298, 19.515], [8.056, 4.625, 17.32], [8.06, 5.471, 14.665], [0.151, 3.425, 10.349], [6.054, 0.698, 13.032], [5.014, -0.113, 16.136], [4.157, 4.749, 12.441], [9.765, 6.159, 16.609], [9.68, 2.105, 14.368], [6.756, 7.864, 14.733], [7.366, 0.548, 17.066], [7.224, 2.761, 14.968], [0.357, 3.422, 18.303], [8.884, 10.092, 16.454], [3.951, 5.509, 18.968], [6.042, 7.38, 18.915], [9.036, 8.253, 10.567], [1.709, 4.01, 15.466]]}, "run_times": ["melt and quench of 2 cells with the learned potential PET-MAD, 64 runs (162 atoms): 2,042 to 5,028 s each on 4 vCPUs (AMD EPYC, Intel Xeon).", "r²SCAN relaxation, 128 runs (162 atoms): 118 to 1,230 s each on 16 vCPUs (AMD EPYC, Intel Xeon).", "HSE06 single point, 4 runs (162 atoms): 370 to 527 s each on 16 vCPUs (AMD EPYC)."]}